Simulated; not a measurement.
{"formula": "RuIr5", "space_group": "Cmmm", "property": "Bader charges", "method": {"name": "r²SCAN, with Bader's analysis of the density", "program": "our DFT code", "known_error": "In our tests on over 100 crystals, our DFT code's and VASP's mean charges of an element differed by 0.01 e in the median, and by about 0.3 e at most, in perchlorates, where our DFT code's match a calculation with all the electrons."}, "notes": ["A Bader charge is not an oxidation state: in a salt it's usually smaller, and in an alloy it also counts how the atoms share the space.", "Our own script averages the atoms' charges, and gives any maximum of the density on a bond between two like atoms of a non-metal or metalloid to those atoms.", "Electrons between the atoms, as in an electride, count as an atom's unless the density has a maximum there.", "The values leave out spin–orbit coupling."], "structure": {"cell": {"a": 3.831, "b": 11.502, "c": 3.832}, "sites": [["Ru", "2a", 0, 0, 0], ["Ir", "2c", 0.5, 0, 0.5], ["Ir", "4i", 0, 0.3355, 0], ["Ir", "4j", 0, 0.166, 0.5]], "relaxed_in": "r²SCAN", "starting_structure": "a calculated one from the Alexandria database"}, "values": {"mean_charges_e": {"Ru": 0.38, "Ir": -0.08}, "mean_basin_volumes_Å3": {"Ru": 12.4, "Ir": 14.4}}, "ground_state": {"method": "r²SCAN", "program": "our DFT code", "energy_above_hull_meV_per_atom": 0, "magnetic_order": "none"}, "run_times": {"this_property": ["Our DFT code, r²SCAN single point with Bader charges (6 atoms, 972 k-points): 25 s on 4 vCPUs (AMD EPYC)."]}}